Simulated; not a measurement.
{"formula": "V2MoRh3", "space_group": "P4/mmm", "property": "optical response and colour of a metal", "method": {"name": "r²SCAN", "program": "dft", "known_error": "In our tests on 21 metals, its reflectance near 633 nm missed the measured one by 4 percentage points in the median, but by 19 to 28 in copper, TiN and AuAl₂, and in an earlier test by 38 in VN."}, "notes": ["The spectrum is that of independent particles, without local fields or spin–orbit coupling. The free electrons' damping isn't calculated, but taken as 0.1 eV. The transitions between bands are smeared by 0.1 eV, and their lifetimes, which would smooth peaks and dips, are left out.", "A reflectance is a flat surface's at normal incidence, and the colour is that of its mirror reflection in daylight. They and ε are means over polarisations. The film is free-standing and has that mean ε, and the sunlight is AM1.5G. The sphere is far smaller than the wavelength, and a value for a range is a mean over photon energy.", "The lowest plasmon is taken as the first energy at which ε₁ rises through zero with an ε₂ under 2, or under 5 if that zero is sharp. The strongest peak of energy loss can lie far higher. Over 8 eV ε₁ often grazes zero, so the plasmon can be many eV wide, and another zero could have counted. Its energy hasn't been tested against measurement."], "values": {"unscreened_plasma_energy_of_free_electrons_eV": 6.68, "least_unscreened_plasma_energy_over_polarisations_eV": 5.66, "polarisation_of_plasmon_and_onset": "across c", "lowest_plasmon_eV": 10.4, "interband_onset_eV": null, "reflectance_percent": {"450 nm": 66, "550 nm": 67, "633 nm": 66, "650 nm": 65}, "permittivity_at_633_nm": {"ε1": 0.61, "ε2": 45}, "interband_ε2": {"0.5 eV": 51, "0.75 eV": 33, "1 eV": 30, "1.25 eV": 37, "1.5 eV": 40, "2 eV": 45, "3 eV": 25, "5 eV": 9.3}, "colour_CIELAB": {"L*": 86, "a*": -1, "b*": 1, "C*": 1}, "sunlight_absorbed_by_an_opaque_piece_percent": 32, "daylight_through_a_10_nm_film_percent": 9, "width_of_hyperbolic_range_eV": 0.0, "absorption_of_a_small_sphere_in_water_um2_per_um3": {"400 to 700 nm": 7.3, "700 to 1350 nm": 3.4}, "mean_interband_ε2_from_800_to_2500_nm": 36}, "structure": {"cell": {"a": 2.72, "c": 11.156}, "sites": [["V", "2g", 0, 0, 0.3373], ["Mo", "1a", 0, 0, 0], ["Rh", "1d", 0.5, 0.5, 0.5], ["Rh", "2h", 0.5, 0.5, 0.1765]], "relaxed_in": "r²SCAN", "starting_structure": "a calculated one from the Alexandria database"}, "ground_state": {"method": "r²SCAN", "program": "dft", "energy_above_hull_meV_per_atom": 35, "magnetic_order": "none"}, "notes_on_the_results": {"notes": ["The free electrons' plasma energy is 6.68 eV (7.1 across c and 5.7 along c). The plasmon is given for light polarised across c, where the crystal conducts best. That polarisation's ε₁ first rises through zero at 1.10 eV, but with an ε₂ of 40 that is too damped to count as a plasmon. The lowest zero that is sharp, or has little loss, is the plasmon at 10.40 eV.", "Up to 8 eV, the mean ε₂ of the transitions between bands has a local peak of 45 at 1.8 eV. For light polarised across c, the ε₂ of the transitions between bands is already over 1 at 0.3 eV, the lowest energy that is looked at, so no onset is given. A clear window, in which it stays under 1 just above the plasmon, is looked for only where the plasmon lies under 5 eV.", "At 633 nm, by axis, ε is −1.5 + 47i across c and 4.8 + 43i along c. Depending on the polarisation, it reflects 67% across c and 64% along c, a contrast of 3 points.", "The absorption of a small sphere of it in water has no strong, clear peak between 0.5 and 5 eV, but rises to 44 μm² per μm³ by 5 eV. The sphere's plasmon needs ε₁ near −3.5 and a small ε₂.", "From 2.61 eV to 2.87 eV, ε₁ is negative for one polarisation and positive for another, and that is the widest of several such stretches. But to count as hyperbolic it has to be larger in size than ε₂ in both, and no such range is 0.05 eV wide. Within that stretch it comes nearest at 2.72 eV, where ε is −15 + 31i across c and 2.3 + 26i along c."]}, "run_times": {"this_property": ["r²SCAN single point with independent-particle optics (6 atoms, 726 k-points, 363-point k-mesh for the optics, 105 bands, k·p interpolation between the k-points): 73 s on 4 vCPUs (AMD EPYC)."]}}